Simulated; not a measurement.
{"reaction": "TiF3Cl → TiF2Cl + F", "what": "Loss of F from chlorotrifluorotitanium as a radical, in the gas", "about": "Each species is calculated as one uncharged molecule in vacuum, in its lowest form found, whatever its form in a real solid, liquid or vapour. Molecules are chosen to fill series, and some have never been made.", "series": ["Loss of F from MF3Cl as a radical, in the gas", "Loss of X from TiClX3 as a radical, in the gas", "Loss of F from TiF3Z as a radical, in the gas", "Loss of F from TiFₙCl₄₋ₙ as a radical, in the gas"], "method": {"program": "The DFT code, in Gaussian basis sets, with all electrons and scalar relativity (X2C).", "structures": "Shapes, conformers and spins were searched with the learned potential OrbMol-v2. The lowest few of each spin were then relaxed in PBE0-D3(BJ), which also gave the harmonic vibrations. That used x2c-TZVPPall on C and H, and the energies' basis on other atoms.", "energies": "Single points on those structures, each with a search for lower electronic states, in x2c-TZVPPall (quadruple zeta from K on) with added diffuse functions, and with no counterpoise correction. Open shells are unrestricted, and so is a singlet where that lowers it. Each species has the spin that is lowest in ωB97M-V, which is the main method. ωB97M(2) is a double hybrid. Its second-order term can fail badly for a partly filled d shell, above all in the first row.", "CCSD(T)": "On restricted Hartree–Fock orbitals, in x2c-TZVPPall, plus MP2's change on going to x2c-QZVPPall with added diffuse functions. Hf to Hg instead have cc-pwCVTZ-PP and cc-pwCVQZ-PP, with core potentials. The valence is correlated, with any shells just under it, and the rest is frozen. It isn't extrapolated to a complete basis.", "thermal_terms": "An ideal gas at 1 bar, of rigid rotors with PBE0-D3(BJ)'s unscaled harmonic vibrations. The entropy of modes under about 100 cm⁻¹ is damped by Grimme's formula. Only one conformer counts, so entropies and free energies of floppy molecules are rough. All the methods share these terms, and the spin–orbit shift.", "charges_and_bond_orders": "Intrinsic charges and spin populations come from the DFT code's own form of intrinsic atomic orbitals, and bond orders are Wiberg–Mayer indices in similar orbitals.", "spin_orbit_coupling": "Only degenerate radicals' first-order lowering is counted, from their PBE0 orbitals, or for a free atom from the DFT code's built-in PBE atom."}, "check_against_measurements": "On 30 measured transition metals' bond enthalpies (nearly all to F, Cl or methyl, and none of them to Zr or Hf), ωB97M-V is off by a mean of 18 kJ/mol (4.8%), and passes the marks that were set beforehand. Its changes between like molecules are 23% off, and 47 of the 49 clear ones have the right sign. The other methods' mean errors are PBE0-D3(BJ) 3.7%, r²SCAN-D4 6.2%, ωB97M(2) 5.3%, CCSD(T) 3.8% on 25. CCSD(T)'s leaves out 1 case with a free Cu atom or opposed spins, withheld by a rule made after this check showed that such values can be far off.", "check_of_the_search": "Of 139 random reactions that were searched again, with 2.5 times the effort and other random starts, 0 of 263 species and 2 of 32 saddles came out over 4 kJ/mol lower. The largest fall in a barrier was 41 kJ/mol (13%). The reaction enthalpies moved by a mean of 0.1 kJ/mol (0.04%). That leaves out 1 whose repeat hadn't ended.", "products_less_reactants": {"enthalpy_at_298_K_kJ_per_mol": {"ωB97M-V": 528.0, "PBE0-D3(BJ)": 531.2, "r²SCAN-D4": 573.8, "ωB97M(2)": 541.7, "CCSD(T)": 541.1}, "agreement": "The 5 values agree on its sign. They span 46 kJ/mol, or 9% of ωB97M-V's.", "its_parts_kJ_per_mol": {"ωB97M-V electronic energy": 534.2, "spin–orbit shift": -1.7, "PBE0-D3(BJ) zero-point energy": -8.6, "heating to 298 K": 4.1}, "PBE0-D3(BJ)_entropy_at_298_K_J_per_mol_K": 150, "ωB97M-V_Gibbs_energy_at_1_bar_kJ_per_mol": {"298 K": 483, "500 K": 453, "700 K": 423}, "D3(BJ)_dispersion's_part_of_PBE0's_value_kJ_per_mol": 2.4}, "the_broken_bond_in_PBE0-D3(BJ)": {"ligand": "F", "distances_Å": {"Ti–F": 1.737}, "bond_order": 0.92, "relaxed_force_constant_N_per_m": 476, "ligand's_intrinsic_charge_e": -0.43, "ligand's_Bader_charge_e": -0.61, "electronic_energy_to_part_the_unrelaxed_fragments_kJ_per_mol": 569, "their_relaxation_afterwards_kJ_per_mol": {"the rest": -31, "the ligand": 0}}, "ceilings_on_the_rate": {"method": "A rough ceiling, as no path was searched: the equilibrium constant, times the rate at which the two products would rejoin if every collision of hard spheres 5 Å across did so, and at most kT/h. A barrier to rejoining, a change of spin or the need to line up makes the real rate lower, perhaps by powers of ten. It's the forward rate alone, in the high-pressure limit, so a small molecule at a reactor's pressure can be far slower, and a surface far faster. The rates aren't checked against measurements, and an error of 10 kJ/mol changes one 8-fold at 300 °C. The methods share their entropies, whose error can be tenfold too, and isn't in the spread.", "200 °C": {"log10_of_the_rate_per_s": {"ωB97M-V": -40.5, "PBE0-D3(BJ)": -40.8, "r²SCAN-D4": -45.5, "ωB97M(2)": -42.0, "CCSD(T)": -41.9}, "spread_across_methods_in_powers_of_ten": 5.1, "in_ωB97M-V": {"set_by": "the products' parting", "ΔH_kJ_per_mol": 529, "log10_of_the_prefactor_of_exp(−ΔH/RT)_per_s": 17.9}}, "300 °C": {"log10_of_the_rate_per_s": {"ωB97M-V": -30.3, "PBE0-D3(BJ)": -30.6, "r²SCAN-D4": -34.5, "ωB97M(2)": -31.6, "CCSD(T)": -31.5}, "spread_across_methods_in_powers_of_ten": 4.2, "in_ωB97M-V": {"set_by": "the products' parting", "ΔH_kJ_per_mol": 529, "log10_of_the_prefactor_of_exp(−ΔH/RT)_per_s": 17.8}}, "400 °C": {"log10_of_the_rate_per_s": {"ωB97M-V": -23.2, "PBE0-D3(BJ)": -23.5, "r²SCAN-D4": -26.8, "ωB97M(2)": -24.3, "CCSD(T)": -24.3}, "spread_across_methods_in_powers_of_ten": 3.6, "in_ωB97M-V": {"set_by": "the products' parting", "ΔH_kJ_per_mol": 529, "log10_of_the_prefactor_of_exp(−ΔH/RT)_per_s": 17.8}}}, "species": [{"species": "TiF3Cl", "name": "chlorotrifluorotitanium", "formula": "ClF3Ti", "spin": "singlet", "starts_relaxed": {"by the learned potential": 16, "by DFT, until clearly higher": 3}, "in_PBE0-D3(BJ)": {"bonds_to_the_centre": [{"ligand": "F", "count": 3, "distances_Å": {"Ti–F": 1.737}, "bond_order": 0.92, "relaxed_force_constant_N_per_m": 476, "ligand's_intrinsic_charge_e": -0.43}, {"ligand": "Cl", "count": 1, "distances_Å": {"Ti–Cl": 2.178}, "bond_order": 1.03, "relaxed_force_constant_N_per_m": 269, "ligand's_intrinsic_charge_e": -0.35}], "angles_degrees": {"Cl–Ti–F": [110], "F–Ti–F": [109]}, "centre's_charge_e": {"intrinsic": 1.65, "Bader": 2.38}, "dipole_moment_D": 0.15, "highest_filled_level_eV": -10.21, "orbital_gap_eV": 6.94, "zero_point_energy_kJ_per_mol": 22.6, "entropy_at_298_K_J_per_mol_K": 330, "strongest_harmonic_infrared_bands_[cm⁻¹,km/mol]": [[158, 3], [207, 26], [484, 93], [749, 155], [804, 448]], "atoms_Å": "Ti 0.000 0.000 0.000; F 1.271 -0.947 -0.711; F 0.531 1.647 0.148; F -0.370 -0.626 1.577; Cl -1.774 -0.090 -1.260"}}, {"species": "TiF2Cl", "name": "chlorodifluorotitanium", "formula": "ClF2Ti", "spin": "doublet", "⟨S²⟩_in_ωB97M-V": 0.752, "starts_relaxed": {"by the learned potential": 16, "by DFT, until clearly higher": 5}, "in_PBE0-D3(BJ)": {"bonds_to_the_centre": [{"ligand": "F", "count": 2, "distances_Å": {"Ti–F": 1.763}, "bond_order": 0.85, "relaxed_force_constant_N_per_m": 427, "ligand's_intrinsic_charge_e": -0.5}, {"ligand": "Cl", "count": 1, "distances_Å": {"Ti–Cl": 2.207}, "bond_order": 0.94, "relaxed_force_constant_N_per_m": 240, "ligand's_intrinsic_charge_e": -0.44}], "angles_degrees": {"Cl–Ti–F": [120], "F–Ti–F": [121]}, "centre's_charge_e": {"intrinsic": 1.44, "Bader": 1.98}, "centre's_intrinsic_spin_population": 1.04, "dipole_moment_D": 0.3, "highest_filled_level_eV": -7.44, "orbital_gap_eV": 4.55, "zero_point_energy_kJ_per_mol": 14.0, "entropy_at_298_K_J_per_mol_K": 322, "strongest_harmonic_infrared_bands_[cm⁻¹,km/mol]": [[104, 36], [173, 7], [441, 65], [715, 172], [771, 252]], "atoms_Å": "Ti 0.000 0.000 0.000; F 0.344 1.054 -1.371; F 1.226 -0.319 1.227; Cl -1.992 -0.932 0.183"}}, {"species": "F", "name": "fluorine atom", "formula": "F", "smiles": "[F]", "spin": "doublet", "⟨S²⟩_in_ωB97M-V": 0.752}], "run_times": ["search over shapes, conformers and spins, with the learned potential OrbMol-v2, 2 runs (4 to 5 atoms): 15 s each on 4 vCPUs (AMD EPYC).", "PBE0-D3(BJ) relaxations and vibrations, in the DFT code, 3 runs (1 to 5 atoms): 4 to 369 s each on 4 vCPUs (AMD EPYC).", "single points in four functionals, with PBE0's charges and bond orders, in the DFT code, 3 runs (1 to 5 atoms): 3 to 75 s each on 4 vCPUs (AMD EPYC).", "CCSD(T) in a triple-zeta basis, and MP2 in a quadruple-zeta one, in the DFT code, 2 runs (4 to 5 atoms): 37 to 121 s each on 8 vCPUs (AMD EPYC).", "CCSD(T) in a triple-zeta basis, and MP2 in a quadruple-zeta one, in the DFT code (1 atoms): 4 s on 4 vCPUs (AMD EPYC).", "PBE0-D3(BJ) single points of the two unrelaxed fragments, in the DFT code (4 atoms): 16 s on 4 vCPUs (AMD EPYC)."]}